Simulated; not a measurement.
{"formula": "Mn3Cr3Ti2O16", "space_group": "P1", "property": "magnetic ordering temperature, exchange couplings and magnons", "method": {"name": "r²SCAN+U (U = 1.7 eV on Mn, 1 eV on Cr and 1.4 eV on Ti) fit to collinear orders' energies, with a classical Monte Carlo", "program": "The DFT code and UppASD 6.0.2", "known_error": "On oxides and fluorides with a U it was mostly too low, and came within a quarter of the measured ordering temperature for 7 of 9 in our first test but only 1 of 11 in a second, where it gave 0.1 to 2 times the measured one, and it was far too high for a ferromagnetic iodide."}, "notes": ["The couplings are from the energies of collinear orders, with the relaxed crystal held. 23 runs were made, in cells of up to 48 atoms. The k-meshes have 40 to 75 points.", "The Curie–Weiss temperature is much rougher than an ordering temperature, and can have the wrong sign where couplings compete.", "A coupling's neighbours are the number of such pairs that an atom of its first site has, on average.", "With a U the couplings and magnons may still be too strong. Classical spins order too low, which can hide that in the temperature.", "An element's sites are numbered as they come in the structure.", "The remaining notes are on the crystal's structure and ground state.", "In our tests on oxides, the gap in r²SCAN with a U missed measured ones by 0.5 eV on average, and was about as often too wide as too narrow.", "r²SCAN+U can choose the wrong magnetic order, or give one to a crystal that really has none.", "With a U, an order of the d orbitals can distort a crystal far more than it really does."], "caution": "Some of these results are doubtful; see the notes after them.", "structure": {"cell": {"a": 5.709, "b": 5.716, "c": 8.939, "alpha": 89.47, "beta": 89.54, "gamma": 60.46}, "sites": [["Mn", "1a", 0, 0, 0], ["Mn", "1a", 0.1738, 0.1781, 0.5028], ["Mn", "1a", 0.5077, 0.9976, 0.9989], ["Cr", "1a", 0.1711, 0.6713, 0.4883], ["Cr", "1a", 0.4955, 0.4991, 0.0043], ["Cr", "1a", 0.6747, 0.6781, 0.5102], ["Ti", "1a", 0.0008, 0.4839, 0.2205], ["Ti", "1a", 0.6888, 0.173, 0.7219], ["O", "1a", 0.0064, 0.0061, 0.6116], ["O", "1a", 0.0228, 0.5016, 0.611], ["O", "1a", 0.1731, 0.1594, 0.1128], ["O", "1a", 0.1743, 0.6609, 0.1097], ["O", "1a", 0.2999, 0.3544, 0.3734], ["O", "1a", 0.3335, 0.8383, 0.8966], ["O", "1a", 0.3376, 0.8435, 0.4026], ["O", "1a", 0.3835, 0.3097, 0.8805], ["O", "1a", 0.5128, 0, 0.6107], ["O", "1a", 0.5166, 0.5016, 0.6085], ["O", "1a", 0.6703, 0.6571, 0.1087], ["O", "1a", 0.6747, 0.153, 0.1106], ["O", "1a", 0.8184, 0.8733, 0.8779], ["O", "1a", 0.8211, 0.311, 0.88], ["O", "1a", 0.8642, 0.3557, 0.383], ["O", "1a", 0.8642, 0.7888, 0.3757]], "relaxed_in": "r²SCAN+U (U = 1.7 eV on Mn, 1 eV on Cr and 1.4 eV on Ti)", "starting_structure": "a calculated one from the Materials Project"}, "values": {"curie_temperature_K": 61, "mean_field_temperature_K": 184, "curie_weiss_temperature_K": 160, "model_keeps_the_order": true, "magnon_bandwidth_meV": 68, "mean_spins_with_what_they_induce_μB": {"Mn2": 3.0, "Mn1": 3.0, "Mn3": 3.0, "Cr2": 2.0, "Cr1": 2.0, "Cr3": 2.0}, "chief_couplings": [{"pair": "Mn2–Cr1", "distance_Å": 2.81, "neighbours": 1, "J_meV": 7.3}, {"pair": "Mn2–Cr1", "distance_Å": 2.91, "neighbours": 1, "J_meV": 20.0}, {"pair": "Mn1–Mn3", "distance_Å": 2.82, "neighbours": 1, "J_meV": 11.0}, {"pair": "Mn1–Mn3", "distance_Å": 2.89, "neighbours": 1, "J_meV": 5.7}, {"pair": "Cr1–Cr3", "distance_Å": 2.82, "neighbours": 1, "J_meV": 9.5}, {"pair": "Cr1–Cr3", "distance_Å": 2.9, "neighbours": 1, "J_meV": 11.5}, {"pair": "Mn3–Cr2", "distance_Å": 2.83, "neighbours": 1, "J_meV": 17.0}, {"pair": "Mn3–Cr2", "distance_Å": 2.88, "neighbours": 1, "J_meV": 8.4}, {"pair": "Mn1–Cr2", "distance_Å": 2.87, "neighbours": 1, "J_meV": 11.5}, {"pair": "Mn1–Cr2", "distance_Å": 2.89, "neighbours": 1, "J_meV": 8.6}, {"pair": "Mn2–Cr3", "distance_Å": 2.88, "neighbours": 1, "J_meV": 14.3}, {"pair": "Mn2–Cr3", "distance_Å": 2.88, "neighbours": 1, "J_meV": 8.4}]}, "ground_state": {"method": "r²SCAN+U", "program": "dft", "energy_above_hull_meV_per_atom": 101, "magnetic_order": "ferromagnetic"}, "notes_on_the_results": {"notes": ["They are fitted to E = −Σ J e·e over pairs of unit vectors, so a positive J favours parallel spins. There are 16 couplings, out to 4.7 Å, which take in those of longer bonds. Of the couplings, 4 are too small to tell from none, and taken as none. The fit has no separate term for one bond within that reach, at 4.74 Å, so its coupling is either missing or taken in by others. The fit misses the energies by 0.91 meV per spin, where those energies span 33 meV per spin. So large a misfit could hide weak couplings that matter, so the results are rough.", "All of one atom's couplings add up to: Mn2 +50.1, Mn1 +36.8, Mn3 +42.0, Cr2 +45.5, Cr1 +48.3, Cr3 +43.8 meV.", "In the model this order is stable against every small turn, so no spiral, canting or other order lies lower.", "In one direction its order has next to no stiffness, since its layers or chains are hardly coupled or since couplings cancel, and a lone layer or chain of such spins never quite orders. So the Monte Carlo's figure is only an estimate: the temperature at which the order spreads across the finite sample that was simulated, or across one of its layers. Whether and where the real crystal orders would depend on its anisotropy and on quantum fluctuations, which are left out.", "The magnons are from linear spin-wave theory without anisotropy, and some spins twist almost freely, at least in one direction, so no stiffness is given for the long waves.", "With the same couplings, quantum spins that all had one S would have mean-field and Curie–Weiss temperatures (S + 1)/S times as large as these classical ones. But the model's moments differ in size, and if the real spins do too, no such factor holds.", "The remaining notes are on the crystal's structure and ground state.", "The crystal's relaxation began in space group Cm with 24 atoms in the primitive cell, and didn't keep that symmetry."]}, "run_times": {"this_property": ["r²SCAN+U single point, 23 runs (spin-polarised): from 37 s (24 atoms, 75 k-points) to 4.0 min (48 atoms, 40 k-points) on 16 vCPUs (Intel Xeon), summing to 34 min.", "UppASD, classical Heisenberg Monte Carlo temperature scan with the model's ground state and spin waves (6 spins and 12 couplings per cell, supercells of some thousands of spins): 43 s on 16 vCPUs (AMD EPYC).", "Together these used 9.2 vCPU-hours."]}}